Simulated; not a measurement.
{"formula": "ErCo3B2", "space_group": "P6/mmm", "property": "phonon-limited electrical resistivity", "method": {"name": "An attempt at harmonic phonons and their coupling to the electrons by linear response in r²SCAN, without spin–orbit coupling, and then at the Boltzmann equation, whose result our own script scales to the converged plasma energy", "program": "our DFT code", "known_error": "In our tests it gave 0.35 to 1.6 times the measured resistivities of 37 compounds, and typically 0.85 times, but no crystal in those tests has 4f moments."}, "notes": ["Spin fluctuations are left out, and if they are strong here they would add to the resistivity. The 4f moments of Er, which would scatter the carriers too, are left out.", "The remaining notes are on the crystal's structure and ground state.", "Er is calculated as trivalent, with its 4f electrons held in the core, so their moment and levels are left out. Its PAW file is pslibrary's, regenerated with an added f projector that was set by agreement with VASP.", "r²SCAN puts the magnetic metals Cr, Fe and Co too low in energy beside many of their compounds, so one that has been made can seem unstable, most of all where that element is among its competing phases.", "r²SCAN can give a metal moments that are too large, or that the real one lacks, and can choose the wrong order."], "caution": "Some of these results are doubtful; see the notes after them.", "structure": {"cell": {"a": 4.997, "c": 2.929}, "sites": [["Er", "1a", 0, 0, 0], ["Co", "3g", 0.5, 0, 0.5], ["B", "2c", "1/3", "2/3", 0]], "relaxed_in": "r²SCAN", "starting_structure": "a measured one from the Crystallography Open Database"}, "values": {"resistivity_300K_microohm_cm": null}, "ground_state": {"method": "r²SCAN", "program": "our DFT code", "energy_above_hull_meV_per_atom": 13, "magnetic_order_without_4f_moments": "ferrimagnetic", "kind_of_order_is_decided_in_this_method": false}, "notes_on_the_results": {"notes": ["No value is given. The ground state has moments, which a run in PBEsol didn't keep, and this calculation is of the crystal without them.", "The run's numbers follow all the same. They may be far off.", "Our DFT code relaxed the crystal again in r²SCAN, where its volume is 0.6% smaller. Linear response gave its harmonic phonons and their coupling to the electrons, on a mesh that stands for a supercell 12 Å wide. The electrons' smearing of 0.4 eV, with which the phonons were calculated, can hide a weak charge-density wave. For the sums over the Fermi surface, the phonons and their coupling were interpolated onto a much denser mesh.", "By the Boltzmann equation, phonons give a perfect crystal 16.1 μΩ cm at 300 K, as the inverse of its mean conductivity. It is 59.1 in the plane of a and b, and 6.58 along c.", "Carriers, in r²SCAN: a plasma energy of 4.40 eV, 0.50 states per eV per atom at the Fermi level, and a root mean square speed of 0.39 × 10⁶ m/s. The plasma energy is a root mean square over directions. It is 2.38 in the plane of a and b, and 6.84 along c.", "Scattering: λ = 0.32, and λ_tr = 0.33 with each collision counted by how much it turns the current. Half of λ_tr comes from phonons under 22.7 meV. The lifetime, by Drude's formula, is 15.6 fs.", "In μΩ cm, the resistivity is 1207 λ_tr over the square of the plasma energy in eV, times 0.87 for how fully 300 K excites the phonons, and times 0.90 for the rest: the current favours the states that scatter least, and the bands change within kT of the Fermi level. With only the temperature and the phonons' excitation changed, as in Ziman's formula, it rises by 0.412% per K at 300 K, and falls to 1.85 μΩ cm at 77 K, where that formula errs high. Half of the resistivity at 77 K comes from phonons under 16.5 meV.", "The mean free path, weighted by the current, is 6.95 nm. A square wire 8 nm wide along c, the best of three directions at right angles, would have 8.58 μΩ cm, if its walls scatter every electron diffusely. Wires in other directions may differ: in our two tests on cubic metals, they gave up to 7% more in NiAl, and about twice as much in ReO₃.", "By Drude's formula, the resistivity is scaled from the plasma energy on the Fermi surface's mesh to the converged one. The mean free path isn't scaled, and its change with the mesh isn't given. With an eighth of the points on the mesh for the Fermi surface, the resistivity comes out 1% higher, and the wire's differs by 2%. The full mesh's density of states is within 3% of the converged one. The phonons' own mesh wasn't refined. At q = (0.5, 0, 0) and q = (0.5, 0, 0.5) in the reciprocal axes of the cell that is given, where a distortion would double the primitive cell, the phonons are merely interpolated, so an instability there could be missed."]}, "run_times": {"this_property": ["Our DFT code, r²SCAN single point, 2 runs (6 atoms): 5 s (200 k-points) and 12 s (1,700 k-points) on 4 vCPUs (Intel Xeon).", "Our DFT code, r²SCAN relaxation (6 atoms, 832 k-points, 6 steps): 21 s on 4 vCPUs (Intel Xeon).", "Our DFT code, r²SCAN DFPT electron–phonon coupling with its ground state, Boltzmann resistivity and Eliashberg equations (6 atoms, 972 k-points, 36-point q-mesh, 18,432-point fine k- and q-mesh): 5.7 min on 60 vCPUs (Intel Xeon).", "Together these used 5.8 vCPU-hours."]}}